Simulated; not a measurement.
{"formula": "MgMn2(PO4)2F2", "space_group": "P1", "property": "effective masses", "method": {"name": "r²SCAN+U without spin–orbit coupling or phonons, as the bare bands' conductivity masses, averaged over each edge's carriers at 300 K", "program": "The DFT code and BoltzTraP2 26.3.1"}, "notes": ["A carrier's mass is the harmonic mean over directions.", "The distance to the next band is the least at one k-point, among the states within 0.1 eV of the edge.", "A density-of-states mass is that of one band with both spins which would hold as many carriers.", "The moments are held in their order, which a real crystal may have lost at 300 K. Another order, even of nearly the same energy, can halve or double a heavy mass.", "Values are capped at 50 mₑ. A heavier mass is only rough, and the interpolation's noise can make it far too light.", "These masses can depend strongly on the U, and with the same U two codes differed by a quarter in one of our tests. Real carriers in such a crystal may hop as small polarons, which are left out.", "Coordinates of k are in the reciprocal axes of the conventional cell.", "The remaining notes are on the crystal's structure and ground state.", "In our tests on oxides, the gap in r²SCAN with a U missed measured ones by 0.5 eV on average, and was about as often too wide as too narrow.", "r²SCAN+U can choose the wrong magnetic order, or give one to a crystal that really has none."], "caution": "Some of these results are doubtful; see the notes after them.", "structure": {"cell": {"a": 5.129, "b": 5.35, "c": 7.379, "alpha": 107.37, "beta": 108.01, "gamma": 98.68}, "sites": [["Mg", "1a", 0, 0, 0], ["Mn", "1a", 0.4582, 0.7476, 0.176], ["Mn", "1a", 0.9547, 0.2608, 0.6555], ["P", "1a", 0.366, 0.3091, 0.406], ["P", "1a", 0.5506, 0.2154, 0.9289], ["O", "1a", 0.2215, 0.1121, 0.8232], ["O", "1a", 0.2341, 0.3904, 0.5662], ["O", "1a", 0.2588, 0.4124, 0.2312], ["O", "1a", 0.2628, 0.9926, 0.288], ["O", "1a", 0.6379, 0.5255, 0.0303], ["O", "1a", 0.6505, 0.0648, 0.0733], ["O", "1a", 0.6899, 0.4105, 0.5136], ["O", "1a", 0.71, 0.1318, 0.7821], ["F", "1a", 0.12, 0.6569, 0.927], ["F", "1a", 0.7788, 0.887, 0.4146]], "relaxed_in": "r²SCAN+U (U = 1.7 eV on Mn)", "starting_structure": "a calculated one from the Materials Project"}, "values": {"electron_mass_mₑ": 4.8, "electron_masses_by_direction_mₑ": {"at 6° from a": 1.8, "at 17° from [101]": 14, "at 4° from the normal to the ac plane": "over 50"}, "electron_density_of_states_mass_mₑ": 7.0, "effective_density_of_conduction_states_at_300_K_per_cm3": 4.7e+20, "conduction_bottom_at": "zone-boundary point k = (0.5, 0, −0.5)", "distance_to_the_next_conduction_band_of_its_spin_eV": 0.06, "distance_to_the_conduction_bottom_of_the_other_spin_eV": 2.04, "hole_mass_mₑ": 5.0, "hole_masses_by_direction_mₑ": {"at 19° from the normal to the ac plane": 2.4, "at 11° from [101]": 9.3, "at 8° from [1−1−1]": 16}, "hole_density_of_states_mass_mₑ": 6.1, "effective_density_of_valence_states_at_300_K_per_cm3": 3.8e+20, "valence_top_at": "zone-boundary point k = (0.5, 0, −0.5)", "distance_to_the_next_valence_band_of_its_spin_eV": 0.41, "distance_to_the_valence_top_of_the_other_spin_eV": 0.68}, "ground_state": {"method": "r²SCAN+U", "program": "dft", "energy_above_hull_meV_per_atom": 74, "magnetic_order": "ferromagnetic"}, "notes_on_the_results": {"notes": ["Electrons, whose edge lies at the zone-boundary point k = (0.5, 0, −0.5): 1.84 mₑ at 6° from a, 13.9 at 17° from [101] and 110 at 4° from the normal to the ac plane, with a harmonic mean of 4.81. Their density-of-states mass, that of one band with both spins which would hold as many carriers as all their valleys do, is 7.03 mₑ. At the edge's own wavevector, the next band of its spin lies 0.26 eV higher. Among the states within 0.1 eV of the edge, that vertical distance falls to about 0.06 eV. The other spin's edge lies about 2.04 eV higher.", "The gap of these bands, 1.57 eV, is well under HSE06's, 3.21, but HSE06 can overstate the gaps of such compounds, so either may be the nearer.", "The remaining notes are on the crystal's structure and ground state.", "Another structure of this formula, one from the Materials Project in space group P-1, lies 18 meV per atom below the crystal."], "on_the_method": {"known_error": "We have no test on magnets or on bands as narrow as its electrons' and holes', whose masses depend strongly on the functional and the U, and whose real carriers often hop as small polarons."}}, "run_times": {"this_property": ["r²SCAN+U single point with band energies, 6 runs (15 atoms, 300 k-points, spin-polarised): from 41 s (bands at 2 k-points) to 69 s (bands at 320 k-points) on 16 vCPUs (AMD EPYC), summing to 5.6 min.", "BoltzTraP2, band interpolation and Boltzmann transport (15 atoms, 4 bands, 676 irreducible k-points): 10 s on 4 vCPUs (AMD EPYC).", "Together these used 91 vCPU-minutes."]}}